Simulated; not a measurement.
{"material": "amorphous Tb₀.₇P₀.₃O₁.₁N₀.₄₇ on GaN", "family": "amorphous insulators on GaN and silicon carbide", "design": {"channel": "GaN", "host": "Tb", "guest": "P", "share": 0.3, "nitrogen": 0.3}, "what": "one cell of amorphous Tb₀.₇P₀.₃O₁.₁N₀.₄₇", "formula": "Tb28N18O45P12", "method": "Quenched from the melt with the learned potential PET-MAD, which also gave the vibrations, and relaxed with its cell in r²SCAN (our DFT code). The gap with vibrations is from one snapshot, so its difference from the gap at rest is noisy. A gap is at Γ. It passes over one filled level for every 20 anions, and up to as many empty ones that are spread over fewer than ten atoms. The optical permittivity is from r²SCAN in VASP.", "check_against_measurements": {"summary": "Barriers for holes were compared with 18 photoemission values from three groups, mostly of simple oxides on GaN. A change of insulator within one group's values was 0.63 eV off, against 1.03 eV for predicting no change, but among the metal oxides alone it was hardly better than predicting no change. Barriers for electrons failed the same check (1.6 eV off, no better than no change), and oxynitrides, the interface's own dipole and the other properties are unchecked.", "properties": {"barrier for holes": {"bar": "missed, with an error in a change of 0.63 eV, where 0.5 was allowed and predicting no change gives 1.03", "least_change_taken_as_resolved": "0.65 eV"}}, "failed": {"barrier for electrons": "an error in a change of 1.63 eV, against a bar of 0.50 and 1.60 for predicting no change"}}, "known_limit": "Against 12 measured cases on GaN and SiC, ten of this method's conduction edges were within about 0.8 eV, as often high as low. MgO's was about 3 eV too low, and that of an oxide of Al and Ti 1.5 eV too high. So a change in the barrier for electrons between insulators was no better than predicting none. Where our DFT code holds a lanthanide's 4f shell in the core, it uses pslibrary's PAW files with an added f projector. That projector was set by agreement with VASP, so a repeat in VASP isn't wholly independent.", "caveats": ["The learned potential treated Tb as Y. DFT has Tb with its 4f shell in the core, so the edges leave out any 4f levels.", "By our own rule, a cell is partly crystallised if its cations' strongest Bragg peak is over half a perfect crystal's. Glassy ones have 0.15 to 0.4 of it, and some lie between.", "The hybrid's gaps of these glasses can miss those of real films by about 2 eV either way. Silica's is 9.9 eV against a measured 8.9 (Afanas'ev and Stesmans, 2000), and MgO's barriers on GaN are 2.3 eV for holes and 0.1 for electrons, against a measured 1.2 and 2.8 (Supardan and colleagues, 2019)."], "quench_ps": 13.8, "partly_crystallised": false, "density_g_cm3": 6.727, "optical_permittivity_zz": 3.881, "gap_ev": {"r2scan": 3.178, "hse06": 4.039, "dielectric_dependent_pbe0": 4.841, "dielectric_dependent_pbe0_with_vibrations": 4.274}, "cations": {"P": {"anions_around": 3.917, "median_bond_angstrom": 1.576}, "Tb": {"anions_around": 6.714, "median_bond_angstrom": 2.356}}, "largest_force_left_ev_angstrom": 0.044, "structure_from_learned_potential": {"lattice_angstrom": [[11.261, 0.0, 0.0], [0.0, 11.261, 0.0], [0.0, 0.0, 11.261]], "sites_fractional": [["O", 0.8859, 0.1332, 0.8353], ["O", 0.4103, 0.6463, 0.6877], ["Tb", 0.0993, 0.0199, 0.5252], ["O", 0.088, 0.084, 0.7115], ["Tb", 0.6045, 0.7862, 0.4077], ["Tb", 0.1552, 0.7175, 0.0294], ["N", 0.1281, 0.323, 0.424], ["Tb", 0.0195, 0.3225, 0.0159], ["O", 0.4235, 0.0061, 0.1854], ["N", 0.7918, 0.2433, 0.0116], ["P", 0.2981, 0.8359, 0.8577], ["O", 0.6359, 0.095, 0.591], ["Tb", 0.8534, 0.5488, 0.207], ["O", 0.6052, 0.1009, 0.0977], ["N", 0.5708, 0.8157, 0.6421], ["P", 0.5418, 0.6765, 0.6505], ["P", 0.1412, 0.6528, 0.3169], ["Tb", 0.654, 0.3005, 0.1674], ["N", 0.1036, 0.5342, 0.9443], ["Tb", 0.6851, 0.0666, 0.4049], ["O", 0.8876, 0.3767, 0.5252], ["Tb", 0.237, 0.7411, 0.5654], ["Tb", 0.9843, 0.7227, 0.7124], ["P", 0.501, 0.4235, 0.9733], ["O", 0.6327, 0.605, 0.7251], ["O", 0.8242, 0.7335, 0.1379], ["O", 0.5666, 0.615, 0.5206], ["O", 0.2747, 0.3768, 0.5995], ["N", 0.9566, 0.7146, 0.9511], ["N", 0.7632, 0.315, 0.7784], ["Tb", 0.7235, 0.9421, 0.6829], ["N", 0.1595, 0.7939, 0.3314], ["N", 0.4759, 0.7213, 0.2419], ["P", 0.5538, 0.982, 0.1461], ["N", 0.2571, 0.3425, 0.8805], ["O", 0.3853, 0.9253, 0.8068], ["O", 0.023, 0.1205, 0.0444], ["O", 0.5604, 0.3496, 0.5145], ["O", 0.7213, 0.7137, 0.9445], ["N", 0.6174, 0.4695, 0.0409], ["Tb", 0.4145, 0.5863, 0.3685], ["Tb", 0.7456, 0.5074, 0.4856], ["P", 0.5018, 0.3297, 0.3909], ["P", 0.0946, 0.8997, 0.254], ["N", 0.3417, 0.7429, 0.9488], ["O", 0.51, 0.9649, 0.4253], ["O", 0.2761, 0.9321, 0.5358], ["Tb", 0.4896, 0.076, 0.9172], ["O", 0.7602, 0.8966, 0.4809], ["Tb", 0.9225, 0.2324, 0.6625], ["Tb", 0.1992, 0.0836, 0.1208], ["O", 0.0682, 0.3376, 0.7064], ["O", 0.0029, 0.3842, 0.1988], ["O", 0.9312, 0.1272, 0.4952], ["O", 0.0042, 0.6314, 0.306], ["O", 0.8917, 0.8869, 0.7479], ["N", 0.3571, 0.3373, 0.3872], ["O", 0.5281, 0.407, 0.8366], ["Tb", 0.905, 0.7733, 0.4278], ["P", 0.8304, 0.7678, 0.0071], ["O", 0.3951, 0.749, 0.4617], ["O", 0.1947, 0.606, 0.1959], ["O", 0.8846, 0.4978, 0.008], ["P", 0.3061, 0.2765, 0.9927], ["N", 0.6607, 0.1148, 0.8406], ["O", 0.5457, 0.9015, 0.0348], ["Tb", 0.1903, 0.4062, 0.2548], ["O", 0.9122, 0.5517, 0.8008], ["P", 0.2549, 0.3002, 0.4847], ["Tb", 0.4429, 0.989, 0.606], ["O", 0.906, 0.6219, 0.56], ["Tb", 0.7209, 0.4975, 0.8629], ["O", 0.7761, 0.407, 0.3059], ["O", 0.5549, 0.2167, 0.3349], ["O", 0.406, 0.5251, 0.9814], ["O", 0.759, 0.6548, 0.3621], ["Tb", 0.2311, 0.2181, 0.7311], ["O", 0.1659, 0.0118, 0.3083], ["N", 0.2183, 0.2845, 0.1052], ["Tb", 0.5822, 0.2553, 0.6967], ["N", 0.4491, 0.2965, 0.0231], ["Tb", 0.5188, 0.6926, 0.0566], ["O", 0.6454, 0.9389, 0.2377], ["O", 0.5373, 0.4333, 0.3075], ["O", 0.3005, 0.1327, 0.9599], ["O", 0.2645, 0.1689, 0.5286], ["O", 0.9645, 0.9163, 0.2912], ["Tb", 0.9264, 0.2771, 0.3616], ["Tb", 0.0644, 0.4726, 0.568], ["Tb", 0.2776, 0.5274, 0.8161], ["P", 0.9711, 0.5712, 0.9247], ["O", 0.0495, 0.8291, 0.5566], ["P", 0.768, 0.2052, 0.8746], ["O", 0.1501, 0.6096, 0.6858], ["O", 0.4253, 0.1483, 0.7358], ["N", 0.2021, 0.5808, 0.4202], ["O", 0.7935, 0.163, 0.265], ["Tb", 0.8353, 0.0688, 0.1059], ["Tb", 0.01, 0.9828, 0.8631], ["O", 0.8442, 0.9043, 0.9938], ["Tb", 0.3548, 0.8886, 0.3361], ["N", 0.1229, 0.8935, 0.117], ["N", 0.1639, 0.8386, 0.8271]]}, "structure_after_r2scan": {"lattice_angstrom": [[10.878, 0.125, -0.327], [0.125, 11.408, -0.121], [-0.327, -0.121, 11.536]], "sites_fractional": [["O", 0.9125, 0.1702, 0.8538], ["O", 0.4084, 0.6476, 0.6648], ["Tb", 0.0933, 0.0112, 0.5329], ["O", 0.0853, 0.0848, 0.7137], ["Tb", 0.5988, 0.7811, 0.4056], ["Tb", 0.1804, 0.7191, 0.0295], ["N", 0.1245, 0.3069, 0.4334], ["Tb", 0.0068, 0.3054, 0.0225], ["O", 0.419, 0.0141, 0.1923], ["N", 0.7908, 0.2405, 0.0222], ["P", 0.304, 0.8284, 0.848], ["O", 0.6424, 0.0951, 0.5887], ["Tb", 0.8161, 0.5458, 0.1902], ["O", 0.595, 0.1052, 0.0961], ["N", 0.5689, 0.8118, 0.6342], ["P", 0.5443, 0.6731, 0.6378], ["P", 0.1221, 0.6508, 0.3047], ["Tb", 0.6518, 0.2927, 0.1733], ["N", 0.1203, 0.554, 0.9285], ["Tb", 0.7003, 0.0613, 0.4077], ["O", 0.88, 0.3709, 0.531], ["Tb", 0.2434, 0.7204, 0.5428], ["Tb", 0.9954, 0.7213, 0.7119], ["P", 0.5018, 0.4581, 0.021], ["O", 0.633, 0.5952, 0.7139], ["O", 0.7715, 0.7327, 0.1149], ["O", 0.5726, 0.6194, 0.5134], ["O", 0.2869, 0.356, 0.6042], ["N", 0.9584, 0.7125, 0.9764], ["N", 0.7479, 0.3207, 0.7943], ["Tb", 0.7268, 0.9331, 0.6734], ["N", 0.1316, 0.7907, 0.3345], ["N", 0.4834, 0.7521, 0.2231], ["P", 0.5485, 0.9907, 0.1484], ["N", 0.2737, 0.3465, 0.8874], ["O", 0.3862, 0.9217, 0.8027], ["O", 0.029, 0.1076, 0.0556], ["O", 0.5662, 0.3502, 0.5157], ["O", 0.7217, 0.724, 0.9095], ["N", 0.6394, 0.4882, 0.0696], ["Tb", 0.405, 0.5944, 0.2815], ["Tb", 0.7396, 0.5061, 0.4773], ["P", 0.5003, 0.3237, 0.3954], ["P", 0.087, 0.9013, 0.2483], ["N", 0.3602, 0.7246, 0.9204], ["O", 0.5066, 0.9615, 0.4253], ["O", 0.2758, 0.9124, 0.5267], ["Tb", 0.5022, 0.0664, 0.9072], ["O", 0.7673, 0.8862, 0.4816], ["Tb", 0.9159, 0.2325, 0.6658], ["Tb", 0.2188, 0.0898, 0.1352], ["O", 0.0688, 0.3375, 0.7051], ["O", 0.9963, 0.3609, 0.2045], ["O", 0.9106, 0.1193, 0.4981], ["O", 0.9862, 0.6332, 0.2636], ["O", 0.8994, 0.8882, 0.7548], ["N", 0.3538, 0.3057, 0.3941], ["O", 0.4969, 0.4865, 0.8875], ["Tb", 0.9107, 0.7612, 0.4185], ["P", 0.8223, 0.7693, 0.9982], ["O", 0.3854, 0.7261, 0.4188], ["O", 0.2022, 0.6116, 0.199], ["O", 0.9014, 0.4938, 0.002], ["P", 0.3187, 0.2872, 0.0044], ["N", 0.6823, 0.1063, 0.8388], ["O", 0.5352, 0.9115, 0.0369], ["Tb", 0.1821, 0.3973, 0.2707], ["O", 0.9066, 0.5669, 0.8057], ["P", 0.2581, 0.2786, 0.4921], ["Tb", 0.4375, 0.9887, 0.5992], ["O", 0.909, 0.6183, 0.5507], ["Tb", 0.7145, 0.5077, 0.8673], ["O", 0.7722, 0.4061, 0.3076], ["O", 0.5658, 0.2167, 0.3404], ["O", 0.409, 0.5475, 0.0764], ["O", 0.7505, 0.6508, 0.3499], ["Tb", 0.2324, 0.2211, 0.7402], ["O", 0.1491, 0.0117, 0.3166], ["N", 0.2232, 0.292, 0.1072], ["Tb", 0.5837, 0.2463, 0.6864], ["N", 0.4636, 0.3242, 0.0457], ["Tb", 0.546, 0.7129, 0.0509], ["O", 0.6507, 0.951, 0.236], ["O", 0.5203, 0.4275, 0.3145], ["O", 0.3271, 0.1446, 0.9783], ["O", 0.2669, 0.1495, 0.5376], ["O", 0.9467, 0.9185, 0.2537], ["Tb", 0.9205, 0.2735, 0.3664], ["Tb", 0.063, 0.4665, 0.5664], ["Tb", 0.2901, 0.5316, 0.8157], ["P", 0.9788, 0.5774, 0.9267], ["O", 0.0473, 0.8248, 0.5603], ["P", 0.7731, 0.2106, 0.8843], ["O", 0.1597, 0.6053, 0.6762], ["O", 0.4313, 0.1435, 0.7374], ["N", 0.1686, 0.571, 0.4087], ["O", 0.7928, 0.1583, 0.2665], ["Tb", 0.8378, 0.0576, 0.1152], ["Tb", 0.0133, 0.991, 0.8699], ["O", 0.84, 0.9029, 0.994], ["Tb", 0.3439, 0.8881, 0.3286], ["N", 0.1541, 0.8918, 0.1304], ["N", 0.1617, 0.843, 0.8377]]}, "run_times": ["r²SCAN and HSE06 on the channel's crystal in our DFT code (4 atoms): 11 s on 16 vCPUs (Intel Xeon).", "melt, quench and vibrations of the glass with PET-MAD, 6 runs (103 atoms): 899 to 2,210 s each on 4 vCPUs (AMD EPYC, Intel Xeon).", "r²SCAN relaxation of the glass in our DFT code, 6 runs (103 atoms): 156 to 499 s each on 16 vCPUs (AMD EPYC, Intel Xeon).", "levels of the glass in our DFT code, once with HSE06 and twice with dielectric-dependent PBE0, 6 runs (103 atoms): 194 to 266 s each on 16 vCPUs (AMD EPYC).", "melt and quench of the insulator on the channel with PET-MAD, 10 runs (286 atoms): 1,397 to 1,764 s each on 16 vCPUs (AMD EPYC).", "r²SCAN relaxation of the stack in our DFT code, 10 runs (376 atoms): 423 to 1,496 s each on 16 vCPUs (AMD EPYC, Intel Xeon)."]}